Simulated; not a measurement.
{"formula": "TlScS2", "space_group": "P6_3/mmc", "property": "electronic permittivity and Born charges", "method": {"name": "HSE06 perturbation theory, with the ions held, on the structure from r²SCAN", "program": "dft", "known_error": "In our tests of HSE06 on 19 crystals without moments, the electronic permittivity was typically 2% from the measured one, and at worst 35% too low."}, "notes": ["The indices and the reflectance, at normal incidence, hold well below the gap and above the vibrations, and the polarisability is by Clausius and Mossotti's relation. A single permittivity is a mean over directions, and the single index and the reflectance follow from the mean electronic permittivity. The principal indices are listed lowest first, and the birefringence is their spread.", "Tensors have x along a and y in the plane of a and b, and a Born tensor is that of the atom at its site's listed position, with a row for each direction of the field.", "The structure's stability wasn't tested in HSE06.", "The values leave out spin–orbit coupling.", "The remaining notes are on the crystal's structure and ground state.", "With spin–orbit coupling a gap in r²SCAN is usually too narrow, so it needn't be nearer the real one than the gap without."], "caution": "Some of these results are doubtful; see the notes after them.", "values": {"electronic_permittivity": 7.39, "refractive_index": 2.72, "principal_refractive_indices": [2.665, 2.665, 2.821], "birefringence": 0.157, "reflectance_below_the_gap": 0.213, "electronic_polarisability_Å3_per_formula_unit": 15.1, "electronic_permittivity_tensor": [[7.1, 0, 0], [0, 7.1, 0], [0, 0, 7.96]], "born_charges_e": [{"site": "Tl", "mean": 2.23, "tensor": [[1.62, 0, 0], [0, 1.62, 0], [0, 0, 3.46]]}, {"site": "Sc", "mean": 3.74, "tensor": [[4.27, 0, 0], [0, 4.27, 0], [0, 0, 2.68]]}, {"site": "S", "mean": -2.99, "tensor": [[-2.95, 0, 0], [0, -2.95, 0], [0, 0, -3.07]]}]}, "structure": {"cell": {"a": 3.785, "c": 14.961}, "sites": [["Tl", "2c", "1/3", "2/3", 0.25], ["Sc", "2a", 0, 0, 0], ["S", "4f", "1/3", "2/3", 0.5945]], "relaxed_in": "r²SCAN", "starting_structure": "a calculated one from the Materials Project"}, "ground_state": {"method": "r²SCAN", "program": "dft", "energy_above_hull_meV_per_atom": 0, "magnetic_order": "none"}, "notes_on_the_results": {"notes": ["Where the gap without exact exchange is narrow or closed, as it is here, HSE06's electronic permittivity can be far off.", "The remaining notes are on the crystal's structure and ground state.", "Without spin–orbit coupling, a narrow gap in r²SCAN of a compound of Sb, Te, Hg or Tl can be too wide as well as too narrow."]}, "run_times": {"this_property": ["HSE06 single point (8 atoms, 50 k-points): 12 s on 16 vCPUs (AMD EPYC).", "HSE06 DFPT permittivity and Born charges with their ground state (8 atoms, 50 k-points, further k-points of its own for the field's response): 56 s on 16 vCPUs (AMD EPYC).", "Together these used 18 vCPU-minutes."]}}